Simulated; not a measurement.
{"formula": "AgNiF3", "space_group": "Cmcm", "property": "infrared spectrum", "method": {"name": "r²SCAN+U (U = 2.4 eV on Ni), from the harmonic vibrations at Γ and the Born charges, with those charges from Berry phases, and with the electronic permittivity in HSE06", "program": "dft", "known_error": "In our tests of r²SCAN on 200 measured infrared and Raman lines of 41 crystals, half of the frequencies were within 1.6% and nine in ten within 7%, soft ones worst, but no intensity was compared with a measurement; none of those tests was on a magnet."}, "notes": ["In our tests HSE06's electronic permittivity was 5% below the measured one in MnO, and 7 to 25% below PBEsol+U's in four oxides.", "By symmetry, the optical modes are 4Ag + 3B1g + B2g + 4B3g, seen in Raman spectra alone; 5B1u + 5B2u + 3B3u, seen in infrared spectra alone; and 2Au, seen in neither.", "Only a few kinds of bond are examined in naming a mode's motion, so it may also stretch others.", "The lines are at their harmonic, transverse frequencies. Stability away from Γ wasn't calculated. Intensities are areas, averaged over directions and for a mole of the formula as it's written. A relative one has the largest as 100, and is null where symmetry forbids the line. Brackets give the direction of the field that is absorbed. Only the main shares of the kinetic energy are given.", "The remaining notes are on the crystal's structure and ground state.", "In our tests on five chlorides and bromides, the gap in r²SCAN with a U was up to 1.5 eV too narrow. We have tested no fluoride, whose gap may be several eV too narrow.", "r²SCAN+U can choose the wrong magnetic order, or give one to a crystal that really has none."], "caution": "The crystal's structure or ground state is in some doubt; see the notes after the results.", "structure": {"cell": {"a": 3.009, "b": 10.575, "c": 7.586}, "sites": [["Ag", "4c", 0, 0.2548, 0.25], ["Ni", "4a", 0, 0, 0], ["F", "4c", 0, 0.9455, 0.25], ["F", "8f", 0, 0.3755, 0.5436]], "relaxed_in": "r²SCAN+U (U = 2.4 eV on Ni)", "starting_structure": "a calculated one from the Materials Project"}, "values": {"infrared_active_lines": 13, "strongest_line_cm-1": 343, "its_intensity_km_per_mol": 264, "total_intensity_km_per_mol": 974, "highest_polar_longitudinal_frequency_cm-1": 534, "lines": [{"frequency_cm-1": 51, "symmetry": "B1g", "relative_intensity": null, "raman_active": true, "kinetic_energy": "Ag 98%"}, {"frequency_cm-1": 74, "symmetry": "B3u (∥ a)", "relative_intensity": 7, "raman_active": false, "kinetic_energy": "Ag 51%, Ni 29%, F 20%"}, {"frequency_cm-1": 86, "symmetry": "Au", "relative_intensity": null, "raman_active": false, "kinetic_energy": "Ni 64%, F 36%"}, {"frequency_cm-1": 94, "symmetry": "Ag", "relative_intensity": null, "raman_active": true, "kinetic_energy": "Ag 97%"}, {"frequency_cm-1": 108, "symmetry": "B1u (∥ c)", "relative_intensity": 7, "raman_active": false, "kinetic_energy": "Ag 44%, Ni 33%, F 23%"}, {"frequency_cm-1": 113, "symmetry": "B3g", "relative_intensity": null, "raman_active": true, "kinetic_energy": "Ag 99%"}, {"frequency_cm-1": 128, "symmetry": "B1u (∥ c)", "relative_intensity": 0, "raman_active": false, "kinetic_energy": "Ni 51%, F 42%"}, {"frequency_cm-1": 148, "symmetry": "B2u (∥ b)", "relative_intensity": 19, "raman_active": false, "kinetic_energy": "Ag 50%, F 28%, Ni 22%"}, {"frequency_cm-1": 149, "symmetry": "Ag", "relative_intensity": null, "raman_active": true, "kinetic_energy": "F 99%"}, {"frequency_cm-1": 167, "symmetry": "B1g", "relative_intensity": null, "raman_active": true, "kinetic_energy": "F 98%"}, {"frequency_cm-1": 184, "symmetry": "B3g", "relative_intensity": null, "raman_active": true, "kinetic_energy": "F 100%"}, {"frequency_cm-1": 200, "symmetry": "B3u (∥ a)", "relative_intensity": 17, "raman_active": false, "kinetic_energy": "F 90%"}, {"frequency_cm-1": 217, "symmetry": "B2u (∥ b)", "relative_intensity": 4, "raman_active": false, "kinetic_energy": "Ni 51%, F 48%"}, {"frequency_cm-1": 254, "symmetry": "B1u (∥ c)", "relative_intensity": 47, "raman_active": false, "kinetic_energy": "F 72%, Ni 26%"}, {"frequency_cm-1": 260, "symmetry": "B2u (∥ b)", "relative_intensity": 3, "raman_active": false, "kinetic_energy": "F 99%"}, {"frequency_cm-1": 271, "symmetry": "B2g", "relative_intensity": null, "raman_active": true, "kinetic_energy": "F 100%", "motion": "stretches Ni–F"}, {"frequency_cm-1": 276, "symmetry": "B1g", "relative_intensity": null, "raman_active": true, "kinetic_energy": "F 100%", "motion": "stretches Ni–F"}, {"frequency_cm-1": 281, "symmetry": "Ag", "relative_intensity": null, "raman_active": true, "kinetic_energy": "F 98%"}, {"frequency_cm-1": 340, "symmetry": "Au", "relative_intensity": null, "raman_active": false, "kinetic_energy": "F 64%, Ni 36%", "motion": "stretches Ni–F"}, {"frequency_cm-1": 340, "symmetry": "B3g", "relative_intensity": null, "raman_active": true, "kinetic_energy": "F 100%", "motion": "stretches Ni–F"}, {"frequency_cm-1": 343, "symmetry": "B3u (∥ a)", "relative_intensity": 100, "raman_active": false, "kinetic_energy": "F 65%, Ni 35%", "motion": "stretches Ni–F"}, {"frequency_cm-1": 348, "symmetry": "B1u (∥ c)", "relative_intensity": 13, "raman_active": false, "kinetic_energy": "F 56%, Ni 44%", "motion": "stretches Ni–F"}, {"frequency_cm-1": 348, "symmetry": "B2u (∥ b)", "relative_intensity": 71, "raman_active": false, "kinetic_energy": "Ni 63%, F 36%", "motion": "stretches Ni–F"}, {"frequency_cm-1": 383, "symmetry": "B2u (∥ b)", "relative_intensity": 23, "raman_active": false, "kinetic_energy": "F 64%, Ni 36%", "motion": "stretches Ni–F"}, {"frequency_cm-1": 393, "symmetry": "Ag", "relative_intensity": null, "raman_active": true, "kinetic_energy": "F 100%", "motion": "stretches Ni–F"}, {"frequency_cm-1": 472, "symmetry": "B1u (∥ c)", "relative_intensity": 59, "raman_active": false, "kinetic_energy": "F 81%, Ni 19%", "motion": "stretches Ni–F"}, {"frequency_cm-1": 492, "symmetry": "B3g", "relative_intensity": null, "raman_active": true, "kinetic_energy": "F 100%", "motion": "stretches Ni–F"}]}, "ground_state": {"method": "r²SCAN+U", "program": "dft", "energy_above_hull_meV_per_atom": 7, "magnetic_order": "antiferromagnetic"}, "notes_on_the_results": {"notes": ["The Born charges, as means over directions and each element's atoms, are 1.42 for Ag, 2.16 for Ni and −1.19 for F. A line's dipole needn't follow from the mean Born charges, since their principal values run from −1.58 to −0.82 for F.", "The remaining notes are on the crystal's structure and ground state.", "The crystal lies 7 meV per atom above another structure of this formula, one from our own calculations in space group Pnma."]}, "run_times": {"this_property": ["r²SCAN+U finite-difference Γ-point phonons with their ground state (10 atoms, 144 k-points, spin-polarised): 2.7 min on 16 vCPUs (Intel Xeon).", "r²SCAN+U single point with Berry-phase polarisation, 13 runs (10 atoms, 400 k-points, spin-polarised): 11 s to 1.8 min each on 16 vCPUs, summing to 8.1 min.", "HSE06 single point (10 atoms, 48 k-points, spin-polarised): 27 s on 16 vCPUs (Intel Xeon).", "HSE06 DFPT permittivity and Born charges with their ground state (10 atoms, 48 k-points, further k-points of its own for the field's response, spin-polarised): 5.2 min on 16 vCPUs (Intel Xeon).", "Together these used 4.4 vCPU-hours."]}}